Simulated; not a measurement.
{"formula": "SrCaTiO4", "space_group": "I4mm", "property": "Bader charges", "method": {"name": "r²SCAN, with Bader's analysis of the density", "program": "our DFT code", "known_error": "In our tests on over 100 crystals, our DFT code's and VASP's mean charges of an element differed by 0.01 e in the median, and by about 0.3 e at most, in perchlorates, where our DFT code's match a calculation with all the electrons."}, "notes": ["Sites are numbered by element in the order of the structure's list, and are given only where an element's atoms differ by 0.05 e or more.", "A Bader charge is not an oxidation state: in a salt it's usually smaller, and in an alloy it also counts how the atoms share the space.", "Our own script averages the atoms' charges, and gives any maximum of the density on a bond between two like atoms of a non-metal or metalloid to those atoms.", "The remaining notes are on the crystal's structure and ground state.", "The gap in r²SCAN is typically 20 to 30% too narrow, by our tests."], "values": {"mean_charges_e": {"Sr": 1.59, "Ca": 1.6, "Ti": 2.32, "O": -1.38}, "charges_of_unlike_sites_e": {"O1": -1.44, "O2": -1.39, "O3": -1.34}, "mean_basin_volumes_Å3": {"Sr": 15.9, "Ca": 12.5, "Ti": 6.5, "O": 14.0}}, "structure": {"cell": {"a": 3.854, "c": 12.252}, "sites": [["Sr", "2a", 0, 0, 0], ["Ca", "2a", 0, 0, 0.2915], ["Ti", "2a", 0, 0, 0.649], ["O", "2a", 0, 0, 0.4819], ["O", "2a", 0, 0, 0.806], ["O", "4b", 0, 0.5, 0.1496]], "relaxed_in": "r²SCAN", "starting_structure": "a calculated one from the Alexandria database"}, "ground_state": {"method": "r²SCAN", "program": "our DFT code", "energy_above_hull_meV_per_atom": 53, "magnetic_order": "none"}, "run_times": {"this_property": ["Our DFT code, r²SCAN single point with Bader charges (7 atoms, 400 k-points): 15 s on 4 vCPUs (AMD EPYC)."]}}